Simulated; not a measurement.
{"formula": "CoRuF5", "space_group": "C2/c", "property": "effective masses", "method": {"name": "r²SCAN+U without spin–orbit coupling or phonons, as the bare bands' conductivity masses, averaged over each edge's carriers at 300 K", "program": "The DFT code and BoltzTraP2 26.3.1"}, "notes": ["A carrier's mass is the harmonic mean over directions.", "The distance to the next band is the least at one k-point, among the states within 0.1 eV of the edge.", "The masses are averaged over magnetic domains.", "The moments are held in their order, which a real crystal may have lost at 300 K. Another order, even of nearly the same energy, can halve or double a heavy mass.", "Values are capped at 50 mₑ. A heavier mass is only rough, and the interpolation's noise can make it far too light.", "These masses can depend strongly on the U, and with the same U two codes differed by a quarter in one of our tests. Real carriers in such a crystal may hop as small polarons, which are left out.", "The remaining notes are on the crystal's structure and ground state.", "r²SCAN+U can choose the wrong magnetic order, or give one to a crystal that really has none."], "caution": "Some of these results are doubtful; see the notes after them.", "values": {"electron_mass_mₑ": 31, "electron_masses_by_direction_mₑ": {"normal to the bc plane": 11, "along b": "over 50", "along c": "over 50"}, "electron_density_of_states_mass_mₑ": 20, "effective_density_of_conduction_states_at_300_K_per_cm3": 2.3e+21, "distance_to_the_next_conduction_band_of_its_spin_eV": 0.0, "hole_mass_mₑ": 7.8, "hole_masses_by_direction_mₑ": {"along c": 2.6, "normal to the bc plane": "over 50", "along b": "over 50"}, "hole_density_of_states_mass_mₑ": 18, "effective_density_of_valence_states_at_300_K_per_cm3": 1.9e+21, "distance_to_the_next_valence_band_of_its_spin_eV": 0.0}, "structure": {"cell": {"a": 8.572, "b": 6.304, "c": 7.428, "beta": 114.78}, "sites": [["Co", "4e", 0, 0.4719, 0.25], ["Ru", "4a", 0, 0, 0], ["F", "4e", 0, 0.1315, 0.25], ["F", "8f", 0.0295, 0.3055, 0.961], ["F", "8f", 0.2513, 0.4557, 0.3577]], "relaxed_in": "r²SCAN+U (U = 2.3 eV on Co)", "starting_structure": "a calculated one from the Alexandria database"}, "ground_state": {"method": "r²SCAN+U", "program": "dft", "energy_above_hull_meV_per_atom": 75, "magnetic_order": "antiferromagnetic", "kind_of_order_is_decided_in_this_method": false}, "notes_on_the_results": {"notes": ["Electrons: 11.4 mₑ normal to the bc plane, 160 along b and 340 along c, with a harmonic mean of 30.9. Their density-of-states mass, with all bands and valleys, is 20.4 mₑ. At the edge's own wavevector, the next band of its spin lies 0.09 eV higher. Among the states within 0.1 eV of the edge, that vertical distance falls to zero.", "Holes: 2.64 mₑ along c, 240 normal to the bc plane and 420 along b, with a harmonic mean of 7.80. Their density-of-states mass, with all bands and valleys, is 18.0 mₑ. At the edge's own wavevector, the next band of its spin lies 0.02 eV lower. Among the states within 0.1 eV of the edge, that vertical distance falls to zero.", "The gap of these bands, 0.81 eV, is well under HSE06's, 2.64, but HSE06 can overstate the gaps of such compounds, so either may be the nearer.", "The magnetic cell is twice as large as the crystal's primitive cell. That folds the bands, so the next band can be the same one, brought from another wavevector.", "A check of the slopes at some points suggests that the interpolation makes the electrons about 9% too heavy.", "The remaining notes are on the crystal's structure and ground state.", "The magnetic order is undecided, since the lowest states are too close to rank with confidence.", "The gap depends on the order: in r²SCAN+U and on the same k-points, another state, with a net moment of 4.0 μB per formula unit, has a gap that is 0.14 eV narrower.", "The crystal has moments on Ru, which has no U, and in our tests on such compounds the gap in r²SCAN+U was typically a third of HSE06's.", "The ground state leaves out spin–orbit coupling, which is strong on Ru, and can change or remove the moments, and with them the order and any gap."], "on_the_method": {"known_error": "We have no test on magnets or on bands as narrow as its electrons' and holes', whose masses depend strongly on the functional and the U, and whose real carriers often hop as small polarons."}}, "run_times": {"this_property": ["r²SCAN+U single point with band energies, 5 runs (28 atoms, 128 k-points, spin-polarised): from 51 s (bands at 1 k-point) to 2.5 min (bands at 320 k-points) on 16 vCPUs (AMD EPYC), summing to 8.1 min.", "BoltzTraP2, band interpolation and Boltzmann transport (28 atoms, 12 bands, 346 irreducible k-points): 6 s on 4 vCPUs (Intel Xeon).", "Together these used 2.2 vCPU-hours."]}}